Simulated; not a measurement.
{"step": "Si–H + HCl → Si–Cl + H₂", "site": "a dangling bond on Si, backed by two N and one O", "place": "4.1 Å into the amorphous Si₄O₅N₂ from interface 1, Si(001) under Si₄O₅N₂", "stack": "Si₄O₅N₂ on Si(001)", "series": ["a molecule that takes the H off one passivated site (at H148, a dangling bond on Si, backed by two N and one O) in a stack of Si₄O₅N₂ on Si(001), by the molecule", "the step X–H + HCl → X–Cl + H₂ (X is the site's own atom), at the dangling bonds in a stack of Si₄O₅N₂ on Si(001)"], "model": "The clean cell has 236 atoms and is 11.5 × 11.5 Å in the plane. It repeats 18 Å of Si and 11 Å of amorphous Si₄O₅N₂, with no vacuum. In the plane the Si has r²SCAN's lattice constant (a = 5.444 Å). The film is one small, fully bonded network of about 2.4 g/cm³, which stands in for the glass. The channel's atoms with one, two and three bonds to O or N number 4, 4 and 1 at interface 1, and 4, 5 and 3 at interface 2. The cell is one of 48 networks that were annealed by switching bonds under a model of springs, with six H atoms on chosen sorts of site. The learned potential PET-MAD relaxed the lowest, and r²SCAN chose among eight for a low energy, a clean gap, a small field in the channel and a usual density. The cell was aged until 47 anneals and pushes with PET-MAD proposed nothing that r²SCAN put 0.01 eV lower. r²SCAN then relaxed its atoms and its period. A real interface has many local structures, and this is only one.", "method": "Plane-wave PAW DFT in our DFT code, with waves that fade out about a cutoff of 510 eV and end at 561, the one k-point (¼, ¼, ¼) and 0.01 eV of Gaussian smearing. A model of springs sketched routes for this step, with its possible partners and the sides from which they meet. A learned potential followed those, and proposed 2 routes. The meta-GGA r²SCAN took a single point at each one's top, and relaxed the ends of the lowest 1, with all atoms free in a fixed lattice. It ran a climbing-image nudged elastic band of five inner images on 1 of them. The screened hybrid HSE06 then relaxed that route's ends and band again. The values in the double range-separated hybrid HISS are single points on HSE06's structures. The values in r²SCAN+rVV10 and the GGA RPBE are single points on r²SCAN's structures. The periodic images of each stage's fitted dipole are removed by this study's own model of layered dielectrics. Every functional's start, top and end were solved with a search for lower electronic states. This is one step at one site of one model, and another mechanism can be lower. The energies have no vibrations, tunnelling or temperature.", "known_errors": "Against 10 measured activation energies of H₂'s reaction with dangling bonds and of the H's loss, with zero-point terms, HSE06 was 0.35 eV off on average (16% of their size). That missed our marks, but beat predicting no change between like cases. The others' mean misses were: HISS 0.36 eV (17%), r²SCAN 0.39 eV (18%). At the Si and Ge of a channel, its barriers counted from H₂ in the gas were on average 0.33 eV too low (21%), and its energies to free an H atom 0.48 eV too high (18%). Some of the measured barriers count from H₂ dissolved in the oxide, which could move that first error by 0.1 eV (6%) either way. Those are all in Si, SiGe, SiC or SiO₂, and no other material's, passivant's or step's energy was checked. In 162 cases drawn at random, a wider search from another seed found a top over 0.1 eV lower in r²SCAN for 11, by up to 1.05 eV (65% of its barrier). In 124 cases, VASP's r²SCAN barrier on the same structures differed by 0.01 eV on average (0.9%). A site alone was relaxed once from the clean stack's structure, with no search for lower forms. ", "conventions": "The reaction energy is the end's less the start's. Each is this route's own local minimum, with the reactants or the products side by side, and their lowest form can lie well under it. Atoms keep their numbers in the clean stack, but for added ones and the site's own H, which follow those, and z runs across the layers. Each near atom is given in one periodic image, so a bond may cross the cell's edge. An IAO charge is an atom's charge in our DFT code's intrinsic atomic orbitals.", "bonds_in_HSE06": {"broken": ["Si147–H237", "Cl238–H239"], "formed": ["Si147–Cl238", "H237–H239"]}, "barrier_eV": {"HSE06": 0.68, "HISS": 0.79, "r²SCAN": 0.63, "r²SCAN+rVV10": 0.64, "RPBE": 0.61}, "reverse_barrier_eV": {"HSE06": 0.65, "HISS": 0.68, "r²SCAN": 0.64, "r²SCAN+rVV10": 0.64, "RPBE": 0.82}, "reaction_energy_eV": {"HSE06": 0.02, "HISS": 0.11, "r²SCAN": -0.01, "r²SCAN+rVV10": -0.01, "RPBE": -0.21}, "eV over the neutral passivated site alone and HCl in the gas": {"start": {"HSE06": 0.69, "HISS": 0.59, "r²SCAN": 0.41, "r²SCAN+rVV10": 0.1, "RPBE": 1.31}, "top": {"HSE06": 1.37, "HISS": 1.38, "r²SCAN": 1.04, "r²SCAN+rVV10": 0.74, "RPBE": 1.92}, "end": {"HSE06": 0.71, "HISS": 0.7, "r²SCAN": 0.4, "r²SCAN+rVV10": 0.1, "RPBE": 1.11}}, "eV over the neutral passivated site alone and H₂ in the gas": {"start": {"HSE06": 0.07, "HISS": 0.05, "r²SCAN": 0.0, "r²SCAN+rVV10": -0.09, "RPBE": 0.3}, "top": {"HSE06": 0.75, "HISS": 0.84, "r²SCAN": 0.64, "r²SCAN+rVV10": 0.54, "RPBE": 0.91}, "end": {"HSE06": 0.1, "HISS": 0.16, "r²SCAN": 0.0, "r²SCAN+rVV10": -0.1, "RPBE": 0.09}}, "reaction_energy_between_the_separated_parts_eV": {"HSE06": 0.62, "HISS": 0.54, "r²SCAN": 0.41, "r²SCAN+rVV10": 0.2, "RPBE": 1.01}, "agreement_of_the_functionals": {"spread_of_the_barrier": "0.18 eV, or 26% of HSE06's barrier", "all_give_the_reaction_energy_one_sign": false}, "paths": {"HSE06": {"distance_along_it_angstrom": [0.0, 0.92, 2.22, 3.48, 4.97, 6.98, 8.24], "uncorrected_energy_eV": [0.0, 0.11, 0.23, 0.68, 0.15, 0.11, 0.02], "lengths_angstrom": {"Si147–H237": [1.46, 1.46, 1.47, 1.63, 2.0, 3.14, 3.86], "Si147–Cl238": [2.97, 2.93, 3.05, 2.68, 2.19, 2.16, 2.16], "H237–H239": [3.79, 3.08, 1.89, 0.94, 0.77, 0.74, 0.74], "Cl238–H239": [1.29, 1.28, 1.29, 1.65, 2.65, 3.91, 4.79]}}, "r²SCAN": {"distance_along_it_angstrom": [0.0, 1.19, 3.42, 5.05, 6.59, 7.77, 9.07], "uncorrected_energy_eV": [0.0, 0.15, 0.63, 0.18, 0.1, 0.03, -0.01], "lengths_angstrom": {"Si147–H237": [1.46, 1.46, 1.64, 2.1, 2.96, 3.55, 3.83], "Si147–Cl238": [2.98, 3.03, 2.7, 2.21, 2.18, 2.18, 2.17], "H237–H239": [3.83, 2.77, 0.92, 0.76, 0.74, 0.74, 0.74], "Cl238–H239": [1.3, 1.28, 1.69, 2.75, 3.75, 3.77, 4.73]}}}, "hydrogen's_vibrations_in_r²SCAN": {"moving_atoms_with_all_others_held": ["H237", "H239"], "harmonic_modes_per_cm": {"start": [415, 501, 751, 1050, 2288, 2664], "top": ["255i", 767, 1030, 1193, 1567, 2230], "end": [185, 202, 346, 390, 494, 4433]}, "zero_point_energy_to_add_eV": {"barrier": {"H": -0.055, "D": -0.039}, "reverse_barrier": {"H": 0.046, "D": 0.032}, "reaction_energy": {"H": -0.1, "D": -0.071}}}, "rates": {"about": "Estimates as (kT/h) exp(−barrier/kT), with any zero-point term above, and with no entropy or tunnelling. They are for atoms that already lie as at that end, so the supply of a reactant isn't in them. A barrier under 0.15 eV has none, nor has a path with no top between its ends, or an end that is held or that lies over a dip. The isotope ratio is from the harmonic partition functions of the modes above. An error of 0.1 eV is a factor of 18 at 125 °C, and of 6 at 400 °C.", "forward at 125 °C": {"log10_per_second": {"HSE06": 5.0, "HISS": 3.6, "r²SCAN": 5.6, "r²SCAN+rVV10": 5.5, "RPBE": 5.9}, "spread_in_decades": 2.3, "rate_over_that_with_D_for_every_moving_H": 2.1}, "forward at 400 °C": {"log10_per_second": {"HSE06": 8.5, "HISS": 7.6, "r²SCAN": 8.8, "r²SCAN+rVV10": 8.8, "RPBE": 9.0}, "spread_in_decades": 1.4, "rate_over_that_with_D_for_every_moving_H": 1.8}, "reverse at 125 °C": {"log10_per_second": {"HSE06": 4.1, "HISS": 3.7, "r²SCAN": 4.2, "r²SCAN+rVV10": 4.2, "RPBE": 2.0}, "spread_in_decades": 2.2, "rate_over_that_with_D_for_every_moving_H": 1.6}, "reverse at 400 °C": {"log10_per_second": {"HSE06": 7.9, "HISS": 7.7, "r²SCAN": 8.0, "r²SCAN+rVV10": 8.0, "RPBE": 6.7}, "spread_in_decades": 1.3, "rate_over_that_with_D_for_every_moving_H": 1.8}}, "electrons_in_HSE06": {"gap of Si, eV": 1.13, "start": {"iao_charges": {"H237": -0.19, "Cl238": -0.17, "H239": 0.23, "Si147": 1.38}}, "top": {"iao_charges": {"H237": -0.07, "Cl238": -0.4, "H239": 0.16, "Si147": 1.51}}, "end": {"iao_charges": {"H237": -0.04, "Cl238": -0.3, "H239": 0.04, "Si147": 1.51}}}, "ends_in_HSE06": {"start": [{"atom": "H237", "bonds_angstrom": {"Si147": 1.462}}, {"atom": "Cl238", "bonds_angstrom": {"H239": 1.293}}, {"atom": "H239", "bonds_angstrom": {"Cl238": 1.293}}, {"atom": "Si147", "bonds_angstrom": {"H237": 1.462, "O186": 1.635, "N140": 1.718, "N132": 1.818}, "bond_angles_degrees": [87.3, 103.9, 104.4, 111.8, 112.3, 136.0]}], "end": [{"atom": "H237", "bonds_angstrom": {"H239": 0.741}}, {"atom": "Cl238", "bonds_angstrom": {"Si147": 2.156}}, {"atom": "H239", "bonds_angstrom": {"H237": 0.741}}, {"atom": "Si147", "bonds_angstrom": {"O186": 1.635, "N140": 1.739, "N132": 1.777, "Cl238": 2.156}, "bond_angles_degrees": [86.6, 88.9, 90.3, 99.3, 157.7, 166.1]}]}, "near_atoms_in_HSE06_angstrom": {"start": {"H239": [-1.99, 1.8, 0.82], "H237": [0.66, -0.7, -0.27], "Cl238": [-0.71, 1.71, 1.02], "Si147": [1.61, 0.41, -0.28], "O209": [0.2, -1.23, 2.03], "O186": [1.83, 0.75, 1.3], "N132": [1.2, 1.35, -1.78], "N134": [-1.25, 0.34, -2.42], "Si155": [-1.29, -1.85, 1.82], "Si183": [1.32, -0.17, 2.57], "O212": [-1.74, -2.35, 0.32], "Si180": [-0.35, 1.89, -2.34], "N139": [1.27, -1.25, -2.76], "N140": [3.09, -0.01, -1.05], "Si118": [-0.45, -1.2, -3.0], "O200": [-2.31, -0.69, 2.3], "Si163": [2.25, 0.17, -2.58], "O191": [-0.96, 3.2, -1.48], "N129": [-1.1, -2.7, -2.31], "H144": [-0.71, 4.32, 1.34], "O192": [-3.71, 1.24, 1.23], "O202": [-3.68, 1.33, -1.42], "Si152": [-3.4, 0.45, 2.63], "Si160": [2.13, -2.75, -2.8], "O215": [3.12, -2.99, -1.54], "Si154": [-4.61, 1.5, -0.08], "O210": [-2.87, 1.57, 3.65], "N143": [-1.45, 4.5, 2.01], "O223": [1.12, -4.03, -2.79], "Si169": [-0.48, -4.32, -2.68], "O194": [0.91, -4.67, 2.04]}, "top, those over 0.1 Å from the start": {"H239": [0.0, 0.0, 0.0], "H237": [0.64, -0.6, -0.32], "Cl238": [-0.79, 1.33, 0.58], "Si147": [1.67, 0.67, -0.27], "H144": [-1.12, 3.5, 1.43], "N143": [-1.44, 4.31, 1.96]}, "end, those over 0.1 Å from the start": {"H239": [1.01, -3.42, 0.06], "H237": [0.64, -2.86, -0.25], "Cl238": [-0.45, 1.12, 0.4], "Si147": [1.6, 0.88, -0.22], "O209": [0.29, -1.25, 1.95], "O186": [2.02, 0.73, 1.35], "N132": [1.18, 1.46, -1.85], "N139": [1.21, -1.23, -2.66], "N140": [2.97, 0.11, -0.96], "O200": [-2.21, -0.64, 2.33], "H144": [-1.1, 3.49, 1.41], "N143": [-1.43, 4.29, 1.95]}}, "run_times": ["r²SCAN relaxation in our DFT code (236 atoms): 60 s on 16 vCPUs (AMD EPYC).", "r²SCAN single point with a search for lower states in our DFT code, 5 runs (236 to 238 atoms): 93 to 280 s each on 16 vCPUs (AMD EPYC, AMD EPYC 9755, Intel Xeon).", "sketches of the reaction's routes from a model of springs: 3 s on 2 vCPUs (Intel Xeon).", "searches for saddles and their ends with a learned potential, and not DFT (238 atoms): 63 s on one shared H100.", "r²SCAN single point in our DFT code, 2 runs (238 atoms): 32 to 45 s each on 16 vCPUs (AMD EPYC).", "r²SCAN relaxation of a reaction's end in our DFT code, 3 runs (236 to 238 atoms): 63 to 260 s each on 16 vCPUs (Intel Xeon).", "r²SCAN elastic band in our DFT code (238 atoms): 1,055 s on 16 vCPUs (AMD EPYC).", "HSE06 relaxation in our DFT code (236 atoms): 245 s on 16 vCPUs (AMD EPYC).", "HSE06 single point with a search for lower states in our DFT code (236 atoms): 29 s on one H200.", "HSE06 relaxation of a reaction's end in our DFT code, 2 runs (238 atoms): 409 to 471 s each on 16 vCPUs (Intel Xeon).", "HSE06 elastic band in our DFT code (238 atoms): 6,353 s on 32 vCPUs (Intel Xeon).", "HSE06 single point with a search for lower states in our DFT code, 4 runs (236 to 238 atoms): 31 s each on one H100.", "HSE06 relaxation of a reaction's end in our DFT code (236 atoms): 17 s on one H100.", "HISS single point with a search for lower states in our DFT code, 4 runs (236 to 238 atoms): 45 to 53 s each on one H100.", "HISS single point with a search for lower states in our DFT code (236 atoms): 48 s on one H200.", "RPBE single point with a search for lower states in our DFT code, 5 runs (236 to 238 atoms): 58 to 185 s each on 16 vCPUs (AMD EPYC, Intel Xeon).", "r²SCAN+rVV10 single point with a search for lower states in our DFT code, 5 runs (236 to 238 atoms): 148 to 377 s each on 16 vCPUs (AMD EPYC 9755, Intel Xeon).", "r²SCAN displacements of hydrogen in our DFT code, 3 runs (238 atoms): 285 to 378 s each on 16 vCPUs (AMD EPYC, Intel Xeon)."]}